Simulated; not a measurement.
{"formula": "BaGdCuSe3", "space_group": "Cmcm", "property": "relaxed structure and formation energy", "method": {"name": "r²SCAN+rVV10", "program": "dft", "known_error": "On compounds with a large volume per atom in our tests, it missed measured formation enthalpies by 0.06 eV per atom and volumes by 1.7% on average. Its competing phases and elements may have used one too. Put on one zero, their energies agreed within 0.13 meV per atom in nine of ten, but about one magnetic run in fifty ended in another state."}, "notes": ["A learned potential took the relaxation's first steps, and DFT finished it. No distortion of lower symmetry was looked for, except any that an order of spins or orbitals brings, so the crystal may be unstable against one.", "The hull is built from a list of measured and predicted phases of these elements, in the same method. Most of those were relaxed by a learned potential and then loosely by DFT, which in a few left the potential's cell as it was.", "In our tests the cohesive energies of 22 transition metals missed by 0.4 eV per atom on average, and a compound carries its elements' errors in proportion.", "A label such as Se1 counts that element's sites, in the structure's order.", "Its gap is called direct or indirect in the zone of the magnetic cell, which is twice as large as the crystal's primitive cell and folds its bands.", "The gap in r²SCAN+rVV10 is typically 20 to 30% too narrow, by our tests.", "r²SCAN+rVV10 can choose the wrong magnetic order, or give one to a crystal that really has none."], "structure": {"cell": {"a": 4.17, "b": 13.912, "c": 10.673}, "sites": [["Ba", "4c", 0, 0.2541, 0.25], ["Gd", "4a", 0, 0, 0], ["Cu", "4c", 0, 0.5328, 0.25], ["Se", "4c", 0, 0.9319, 0.25], ["Se", "8f", 0, 0.3641, 0.5638]], "relaxed_in": "r²SCAN+rVV10", "before_relaxation": {"source": "a measured one from the Crystallography Open Database", "space_group": "Cmcm", "cell": {"a": 4.184, "b": 13.894, "c": 10.669}, "sites": [["Ba", "4c", 0, 0.2536, 0.25], ["Gd", "4a", 0, 0, 0], ["Cu", "4c", 0, 0.5324, 0.25], ["Se", "4c", 0, 0.9307, 0.25], ["Se", "8f", 0, 0.3636, 0.5623]]}}, "values": {"formation_energy_eV_per_atom": -1.838, "energy_above_hull_meV_per_atom": 0, "cohesive_energy_eV_per_atom": 4.96, "band_gap_eV": 1.24, "gap_is_direct": false, "least_direct_gap_eV": 1.49, "density_g_per_cm3": 6.38, "volume_Å3_per_atom": 25.8, "magnetic_order": "antiferromagnetic", "kind_of_order_is_decided_in_this_method": true, "net_moment_μB_per_formula_unit": 0.0, "dimensions_of_bonding": 3, "is_polar": false, "nearest_neighbours_Å": {"Cu–Se": 2.45, "Gd–Se": 2.83, "Ba–Se": 3.23}, "neighbours": {"Ba": "8 Se (2 at 3.23, 4 at 3.32 and 2 at 3.68 Å)", "Gd": "6 Se (2 at 2.83 and 4 at 2.90 Å) [GdSe₆ octahedron]", "Cu": "4 Se (2 at 2.45 and 2 at 2.51 Å) [CuSe₄ tetrahedron]", "Se1": "2 Cu at 2.51 Å (112° apart), 2 Gd at 2.83 Å and 2 Ba at 3.23 Å", "Se2": "1 Cu at 2.45 Å, 2 Gd at 2.90 Å and 3 Ba (2 at 3.32 and 1 at 3.68 Å)"}, "shortest_distances_of_other_pairs_Å": {"Gd–Cu": 3.42, "Ba–Cu": 3.72}, "lowest_mixture_of_other_formulas": [{"formula": "BaGd2Se4", "space_group": "Pnma", "share_of_atoms": 0.583, "formation_energy_eV_per_atom": -2.283, "structure_is_from": "the Materials Project"}, {"formula": "BaCu2Se2", "space_group": "Pnma", "share_of_atoms": 0.417, "formation_energy_eV_per_atom": -1.062, "structure_is_from": "the Materials Project"}], "energy_above_that_mixture_meV_per_atom": -64}, "measured": ["Measured at 153 K: a = 4.184 Å, b = 13.894 Å and c = 10.669 Å (Huang et al., Inorganic Chemistry, 2001; COD 4320316). The relaxed volume is 0.2% smaller. In the measured cell, the relaxed fractional coordinates put every atom within 0.02 Å of its measured place.", "The measured optical gap is 1.96 eV, at an unstated temperature, by diffuse reflectance, taken here to be of the form with space group Cmcm (Mitchell and co-authors).", "The measured effective moment of the f ion is 7.85 μB, from a Curie–Weiss fit (Mitchell and co-authors).", "Measured: band gap 1.96 eV (diffuse reflectance).", "Measured: volume 25.84 Å³/atom (153 K, diffraction)."], "notes_on_the_results": {"notes": ["Through its 8 Se, Ba shares faces with 2 Ba, edges with 4 Ba, 6 Gd and 3 Cu, and corners with 4 Gd and 4 Cu. Through its 6 Se, Gd shares edges with 6 Ba, 2 Gd and 4 Cu, and corners with 4 Ba and 2 Gd (Gd–Se–Gd 141°). Through its 4 Se, Cu shares edges with 3 Ba and 4 Gd, and corners with 4 Ba and 2 Cu (Cu–Se–Cu 112°).", "The formation energy is relative to bcc Ba, ferromagnetic hcp Gd, fcc Cu and trigonal Se.", "Another structure of this formula, one built by analogy with a form of BaLaCuSe₃, in space group Pnma, is level with the crystal, and has nearly the same volume.", "The relaxed crystal is itself among the listed phases, one from the Materials Project, and the Materials Project or the COD lists a sample in its space group."]}, "run_times": {"relaxation_and_ground_state": ["r²SCAN+rVV10 single point, 3 runs (12 atoms, 48 k-points, spin-polarised): from 18 s to 24 s (light settings) on 4 vCPUs (AMD EPYC), summing to 63 s.", "r²SCAN+rVV10 single point, 10 runs (spin-polarised): from 10 s (12 atoms, 48 k-points, light settings) to 54 s (24 atoms, 72 k-points) on 16 vCPUs (AMD EPYC), summing to 3.7 min.", "r²SCAN+rVV10 relaxation (12 atoms, 48 k-points, spin-polarised, 5 steps): 21 s on 16 vCPUs (AMD EPYC).", "r²SCAN+rVV10 single point with band energies, 3 runs (24 atoms, 72 k-points, spin-polarised): from 54 s (bands at 10 k-points) to 95 s (bands at 68 k-points) on 16 vCPUs (AMD EPYC), summing to 3.7 min.", "Together these used 2.1 vCPU-hours."]}}